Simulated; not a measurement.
{"formula": "SrRhPtSn2", "space_group": "P4/nmm", "property": "optical response and colour of a metal", "method": {"name": "r²SCAN", "program": "dft", "known_error": "In our tests on 21 metals, its reflectance near 633 nm missed the measured one by 4 percentage points in the median, but by 19 to 28 in copper, TiN and AuAl₂, and in an earlier test by 38 in VN."}, "notes": ["The spectrum is that of independent particles, without local fields or spin–orbit coupling. The free electrons' damping isn't calculated, but taken as 0.1 eV. The transitions between bands are smeared by 0.1 eV, and their lifetimes, which would smooth peaks and dips, are left out.", "A reflectance is a flat surface's at normal incidence, and the colour is that of its mirror reflection in daylight. They and ε are means over polarisations. The film is free-standing and has that mean ε, and the sunlight is AM1.5G. The sphere is far smaller than the wavelength, and a value for a range is a mean over photon energy.", "The lowest plasmon is taken as the first energy at which ε₁ rises through zero with an ε₂ under 2, or under 5 if that zero is sharp. The strongest peak of energy loss can lie far higher. Over 8 eV ε₁ often grazes zero, so the plasmon can be many eV wide, and another zero could have counted. Its energy hasn't been tested against measurement."], "values": {"unscreened_plasma_energy_of_free_electrons_eV": 3.89, "least_unscreened_plasma_energy_over_polarisations_eV": 2.96, "polarisation_of_plasmon_and_onset": "across c", "lowest_plasmon_eV": 12.45, "interband_onset_eV": null, "reflectance_percent": {"450 nm": 51, "550 nm": 61, "633 nm": 67, "650 nm": 67}, "permittivity_at_633_nm": {"ε1": -12, "ε2": 16}, "interband_ε2": {"0.5 eV": 41, "0.75 eV": 48, "1 eV": 39, "1.25 eV": 34, "1.5 eV": 27, "2 eV": 15, "3 eV": 6.0, "5 eV": 6.4}, "plasmonic_quality_−ε1/ε2_at_633_nm": 0.7, "colour_CIELAB": {"L*": 82, "a*": 3, "b*": 10, "C*": 11}, "sunlight_absorbed_by_an_opaque_piece_percent": 38, "daylight_through_a_10_nm_film_percent": 35, "width_of_hyperbolic_range_eV": 0.0, "absorption_of_a_small_sphere_in_water_um2_per_um3": {"400 to 700 nm": 27, "700 to 1350 nm": 4.7}, "mean_interband_ε2_from_800_to_2500_nm": 38}, "structure": {"origin_choice": 2, "cell": {"a": 4.527, "c": 11.015}, "sites": [["Sr", "2c", 0.25, 0.25, 0.2446], ["Rh", "2a", 0.75, 0.25, 0], ["Pt", "2c", 0.25, 0.25, 0.6339], ["Sn", "2b", 0.75, 0.25, 0.5], ["Sn", "2c", 0.25, 0.25, 0.8781]], "relaxed_in": "r²SCAN", "starting_structure": "a calculated one from the Open Quantum Materials Database"}, "ground_state": {"method": "r²SCAN", "program": "dft", "energy_above_hull_meV_per_atom": 0, "magnetic_order": "none"}, "notes_on_the_results": {"notes": ["The free electrons' plasma energy is 3.89 eV (4.3 across c and 3.0 along c). The plasmon is given for light polarised across c, where the crystal conducts best. That polarisation's ε₁ first rises through zero at 4.01 eV, but with an ε₂ of 4.6 that is too damped to count as a plasmon. With such a loss a zero counts only if its width is under a fifth of its energy, and this one's width is 2.75 eV. The lowest zero that is sharp, or has little loss, is the plasmon at 12.45 eV.", "Up to 8 eV, the mean ε₂ of the transitions between bands has local peaks of 48 at 0.7 eV and 6.8 at 4.7 eV. For light polarised across c, the ε₂ of the transitions between bands is already over 1 at 0.3 eV, the lowest energy that is looked at, so no onset is given. A clear window, in which it stays under 1 just above the plasmon, is looked for only where the plasmon lies under 5 eV.", "At 633 nm, depending on the polarisation, it reflects 66% across c and 71% along c, a contrast of 5 points.", "Between 0.5 and 5 eV, a small sphere of it in water absorbs with its most prominent peak at 3.92 eV, where its cross-section for each volume is 52 μm² per μm³ and ε is −0.31 + 4.8i for the polarisation that absorbs most. The sphere's plasmon needs ε₁ near −3.5 and a small ε₂.", "From 4.92 eV to 7.36 eV, ε₁ is negative for one polarisation and positive for another, and that is the widest of several such stretches. But to count as hyperbolic it has to be larger in size than ε₂ in both, and no such range is 0.05 eV wide. Within that stretch it comes nearest at 5.73 eV, where ε is 1.4 + 5.5i across c and −1.3 + 5.4i along c."]}, "run_times": {"this_property": ["r²SCAN single point with independent-particle optics (10 atoms, 256 k-points, 128-point k-mesh for the optics, 170 bands, k·p interpolation between the k-points): 2.7 min on 4 vCPUs (AMD EPYC)."]}}